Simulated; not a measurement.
{"formula": "Fe4TeSe3", "space_group": "Amm2", "property": "lattice thermal conductivity", "of": {"temperature_K": 300}, "method": {"name": "the phonons' Boltzmann equation with three-phonon, four-phonon and isotope scattering but none by spins, and wave-like tunnelling between branches, on forces from r²SCAN+rVV10", "program": "The DFT code, phono3py 4.13 and FourPhonon 1.3, with our own scripts for the force constants", "known_error": "In our test of r²SCAN+rVV10 near 300 K on 14 crystals of layers or chains, and none of molecules, it was typically a factor of 1.4 from the measured value, and mostly too high. None of those was a metal or a magnet, or held hydrogen."}, "notes": ["Te and Se are ordered here on sites with like surroundings, over which a real sample may mix them at random. The conductivity is the ordered model's. Scattering by disorder is left out, so the disordered alloy's may be several times lower, above all where it mixes unlike masses.", "The conductivity is a mean over directions, for the perfect lattice as it is at 0 K, whether or not that survives to this temperature.", "Across weak bonds the value is the least sure: in three layered crystals, other random supercells moved it by 11 to 24%, and the ratio of the best direction to the worst by up to 37%.", "The strongest bonds set the cubic forces' share, which says little of a loosely held atom.", "The carriers' medians are weighted by the heat that each mode carries, and that of the free path needn't be the product of the other two. These medians follow whichever modes still carry the heat, so more scattering can raise them.", "The carriers' speed along a direction is only its part that way, and the figures that name no direction are of the mean.", "Branches are counted from the lowest at each wavevector.", "The phonons' mesh has 1,350 wavevectors, and a listed mode's share of the heat is that of all its equivalent wavevectors together. The modes nearest Γ also stand for the longer waves that the mesh misses, so their shares, and those of the lowest frequencies, depend on the mesh. The four-phonon rates are sampled at random, so the lifetime and share of a mode that is scattered mostly that way can be far off.", "Tunnelling between branches is in the conductivity, and is left out of the shares of the heat and of the medians.", "An element's sites are numbered in the order in which the structure lists them.", "The heat capacity and the diffusivity too are the vibrations' alone.", "Wavevectors q are in the reciprocal axes of the conventional cell.", "The values leave out spin–orbit coupling.", "The remaining notes are on the crystal's structure and ground state.", "In square sheets of Fe in tetrahedra, r²SCAN gives moments that are too large, and often a gap. Real crystals with such sheets are mostly metals, with smaller moments or, as in FeSe and LiFeAs, no magnetic order.", "r²SCAN+rVV10 can choose the wrong magnetic order, or give one to a crystal that really has none."], "caution": "Some of these results are doubtful; see the notes after them.", "values": {"conductivity_W_per_m_K": 4.9, "conductivity_by_axis_W_per_m_K": {"a": 7.3, "b": 5.8, "c": 1.6}, "isotopically_pure_conductivity_W_per_m_K": 5.0, "conductivity_in_100_nm_grains_W_per_m_K": 3.2, "conductivity_by_axis_within_one_100_nm_grain_W_per_m_K": {"a": 4.9, "b": 3.8, "c": 0.75}, "frequency_below_which_heat_is_carried_in_100_nm_grains_cm-1": {"50%": 50, "90%": 134}, "percent_of_heat_by_the_lowest_three_branches_in_100_nm_grains": 58, "lattice_thermal_diffusivity_mm2_per_s": 2.8, "isochoric_heat_capacity_MJ_per_m3_K": 1.76, "heat_carriers": {"median_free_path_nm": 42, "median_speed_km_per_s": 1.7, "median_lifetime_ps": 24, "percent_of_heat_capacity_that_carries_half_the_heat": 1.9}, "heat_carriers_along_the_best_direction": {"median_speed_km_per_s": 1.4, "median_lifetime_ps": 18, "percent_of_heat_capacity_that_carries_half_the_heat": 1.6}, "heat_carriers_along_the_worst_direction": {"median_speed_km_per_s": 1.2, "median_lifetime_ps": 62, "percent_of_heat_capacity_that_carries_half_the_heat": 0.17}, "frequency_below_which_heat_is_carried_cm-1": {"50%": 39, "90%": 94}, "percent_of_heat_by_frequency_cm-1": {"0 to 20": 19, "20 to 40": 33, "40 to 60": 21, "60 to 80": 12, "80 to 100": 5, "100 to 120": 2, "120 to 140": 1, "140 to 160": 1, "over 160": 5}, "percent_of_heat_by_branch": {"1": 21, "2": 22, "3": 28, "4": 6, "5": 11, "6": 4, "7 to 24": 9}, "modes_that_carry_the_most_heat": [{"branch": 3, "at": "q = (1/15, 0, 0)", "equivalent_wavevectors": 2, "frequency_cm-1": 20, "speed_km_per_s": 3.4, "lifetime_ps": 160, "percent_of_heat": 2.6}, {"branch": 3, "at": "q = (0, 1/9, 0)", "equivalent_wavevectors": 2, "frequency_cm-1": 16, "speed_km_per_s": 3.3, "lifetime_ps": 170, "percent_of_heat": 2.1}, {"branch": 3, "at": "q = (1/15, 0, 1/5)", "equivalent_wavevectors": 4, "frequency_cm-1": 23, "speed_km_per_s": 3.0, "lifetime_ps": 94, "percent_of_heat": 2.1}, {"branch": 3, "at": "q = (1/15, 1/9, 1/5)", "equivalent_wavevectors": 8, "frequency_cm-1": 29, "speed_km_per_s": 3.2, "lifetime_ps": 44, "percent_of_heat": 2.0}, {"branch": 3, "at": "q = (0, 0, 1/5)", "equivalent_wavevectors": 2, "frequency_cm-1": 14, "speed_km_per_s": 2.3, "lifetime_ps": 200, "percent_of_heat": 1.7}, {"branch": 3, "at": "q = (0, 1/9, 1/5)", "equivalent_wavevectors": 4, "frequency_cm-1": 21, "speed_km_per_s": 2.8, "lifetime_ps": 86, "percent_of_heat": 1.6}, {"branch": 3, "at": "q = (1/15, 1/9, 0)", "equivalent_wavevectors": 4, "frequency_cm-1": 27, "speed_km_per_s": 3.5, "lifetime_ps": 48, "percent_of_heat": 1.4}, {"branch": 2, "at": "q = (1/15, 1/9, 0)", "equivalent_wavevectors": 4, "frequency_cm-1": 16, "speed_km_per_s": 2.0, "lifetime_ps": 150, "percent_of_heat": 1.4}], "heat_capacity_weighted_anharmonic_linewidth_percent_of_frequency": 1.3, "cubic_forces_at_classical_thermal_displacements_percent_of_harmonic": 22, "four_phonon_percent_of_heat_carrying_phonons_scattering": 23, "tunnelling_percent_of_conductivity": 2}, "structure": {"cell": {"a": 3.939, "b": 7.865, "c": 11.463}, "sites": [["Fe", "2a", 0, 0, -0.0022], ["Fe", "2a", 0, 0, 0.5], ["Fe", "4e", 0.5, 0.2519, 0.4993], ["Te", "2b", 0.5, 0, 0.3523], ["Se", "2b", 0.5, 0, 0.8735], ["Se", "4d", 0, 0.2496, 0.6232]], "relaxed_in": "r²SCAN+rVV10", "starting_structure": "a calculated one from the Materials Project"}, "ground_state": {"method": "r²SCAN+rVV10", "program": "dft", "energy_above_hull_meV_per_atom": 3, "magnetic_order": "antiferromagnetic"}, "notes_on_the_results": {"notes": ["The force constants were fitted to the forces in 86 randomly displaced supercells, without the long-range forces of Born charges, which couldn't be calculated.", "The forces are those of the antiferromagnetic state that was calculated, at 0 K. Its spins then have less symmetry than the crystal, so the fit averages the force constants over their domains, and misses the harmonic forces by 9.4%. Heat that the spins carry is left out, and so is their scattering of phonons. That scattering would lower the lattice's part, above all where the spins are disordered. In our test at 300 K, MnF₂, MnO and MnTe, and NiO and Fe₂O₃ with a U, came out at 0.7 to 1.4 times their measured conductivities, but Cr₂O₃ at 3.4 times.", "The conductivity would be 35% higher without four-phonon scattering, and 5% lower in the relaxation-time approximation.", "Our own correction for the longest sound waves, which phono3py's mesh samples poorly, gives 9% of the conductivity.", "The grains' walls are taken to scatter every phonon. The conductivity in grains includes 0.10 W/(m K) of tunnelling, which was calculated again with the walls' scattering added to the modes' widths. The values by axis within one grain include tunnelling.", "By the fitted force constants, the lowest optical mode at Γ is 60 cm⁻¹, with 40% of its kinetic energy on Se (21% on Se2 and 19% on Se1), 38% on Fe (18% on Fe1 and 12% on Fe2) and 22% on Te; and the lowest mode of the waves that double the cell, at the zone-boundary point q = (0, 0, 1), is 28 cm⁻¹, moving the atoms mostly along b, with 44% of its kinetic energy on Se (27% on Se2 and 17% on Se1), 39% on Fe (20% on Fe3 and 11% on Fe1) and 17% on Te. Under 40 cm⁻¹ the fit can be off by tens of cm⁻¹, and can hide a weak instability. A mode can be low because its atoms are heavy, so these shares needn't show which atom is held most loosely.", "A separate calculation of its harmonic spectrum, by frozen waves, found no imaginary mode at its own wavevectors.", "The remaining notes are on the crystal's structure and ground state.", "In its magnetic order, a distortion strains the crystal by up to 2.8% and shifts atoms by up to 0.02 Å, which is averaged out in the structure that is given."]}, "run_times": {"this_property": ["Drawing of randomly displaced supercells: 1 s on 4 vCPUs (Intel Xeon).", "r²SCAN+rVV10 single point, 90 runs (spin-polarised): from 23 s (48 atoms, 2×2×2 k-mesh) to 4.3 min (80 atoms, 16 k-points) on 16 vCPUs, summing to 2.0 h.", "PBEsol+U single point (16 atoms, 30 k-points, spin-polarised): 16 s on 4 vCPUs (AMD EPYC).", "PBEsol+U single point (16 atoms, 128 k-points, spin-polarised): 19 s on 16 vCPUs (AMD EPYC).", "PBEsol+U relaxation, 2 runs (16 atoms, spin-polarised): 22 s (60 k-points, 7 steps) and 24 s (128 k-points, 2 steps) on 16 vCPUs (AMD EPYC).", "PBEsol+U single point with band energies, 3 runs (16 atoms, 128 k-points, spin-polarised): from 25 s (bands at 15 k-points) to 78 s (bands at 111 k-points) on 16 vCPUs (AMD EPYC), summing to 2.2 min.", "PBEsol+U DFPT permittivity and Born charges with their ground state, 2 runs (16 atoms, spin-polarised): 19 min (128 k-points, 512-point k-mesh for the field's response in a reduced basis) and 3.5 h (432 k-points) on 32 vCPUs.", "phono3py and FourPhonon, phonon Boltzmann transport with three-phonon scattering and randomly sampled four-phonon processes, after a fit of force constants to given forces (8 atoms, 1,350 three-phonon q-points): 3.3 min on 16 vCPUs (AMD EPYC).", "Together these used 156 vCPU-hours."]}}